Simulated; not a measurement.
{"formula": "Ag3O", "space_group": "P-31m", "property": "Seebeck coefficient against doping and temperature", "of": {"carriers": "holes"}, "method": {"name": "Boltzmann equation at a constant relaxation time, on r²SCAN's bands with spin–orbit coupling", "program": "The DFT code and BoltzTraP2 26.3.1", "known_error": "In our tests on six undoped semimetals at 300 K, it had the wrong sign in four, and missed the measured coefficients by 9 to 177 μV/K. In later tests with the DFT code on ScAs and WSi₂, whose bands overlap by over 1 eV, it had the right signs, and missed their small coefficients by up to 7 μV/K. Our only test on a doped crystal whose bands overlap by over 0.1 eV in r²SCAN was Cu₃SbSe₄, which is really a semiconductor, and there it missed measured coefficients by up to 340 μV/K."}, "notes": ["BoltzTraP2 interpolated the bands from 549 k-points that symmetry leaves distinct, and misses further points near the edges by about 2 meV.", "Each mass is that of one parabolic band with as many holes and the same conductivity or Seebeck coefficient. Those are of the holes alone, and count the undoped crystal's own among them.", "The values without an axis are for grains of all orientations side by side.", "While one sign of carrier conducts, the coefficient depends on how the relaxation time changes with energy, and not on its length. The second set of values has scattering in proportion to the density of states, which in doped crystals missed measurements by more, nearly always falling short, and sometimes had the wrong sign. Among undoped semimetals it had the measured sign in CoSi, NbP, NbAs, TaAs and ScAs, but on r²SCAN's bands not in Fe₂VAl.", "Doping only moves the Fermi level in the static crystal's bands, which is crude at 10²¹ per cm³. Phonon drag and polarons are left out, and whether the crystal can be so doped or so heated isn't calculated.", "The remaining notes are on the crystal's structure and ground state.", "r²SCAN puts Cu's and Ag's filled d levels too high, so such a compound's gap is typically 0.6 to 1.1 eV too narrow, and can close."], "caution": "Some of these results are doubtful; see the notes after them.", "structure": {"cell": {"a": 5.322, "c": 4.972}, "sites": [["Ag", "6k", 0.3112, 0, 0.2795], ["O", "2c", "1/3", "2/3", 0]], "relaxed_in": "r²SCAN", "starting_structure": "a measured one from the Crystallography Open Database"}, "values": {"net_doping_per_cm3": [1e+18, 1e+19, 1e+20, 1e+21], "seebeck_coefficient_microvolt_per_K": {"300 K": [-7, -7, -6, 2], "600 K": [-13, -13, -11, 6], "900 K": [-19, -18, -16, 6]}, "seebeck_coefficient_with_scattering_by_density_of_states_microvolt_per_K": {"300 K": [-37, -37, -34, -11], "600 K": [-75, -74, -73, -41], "900 K": [-86, -86, -86, -73]}, "seebeck_coefficient_by_axis_microvolt_per_K": {"a": {"300 K": [4, 4, 4, 13], "600 K": [4, 5, 7, 27], "900 K": [2, 3, 6, 32]}, "c": {"300 K": [-19, -19, -20, -20], "600 K": [-35, -35, -35, -31], "900 K": [-45, -45, -45, -38]}}, "conductivity_over_relaxation_time_1e18_per_ohm_m_s": {"300 K": [64, 64, 64, 61], "600 K": [67, 67, 67, 65], "900 K": [72, 72, 72, 70]}, "conductivity_over_relaxation_time_by_axis_1e18_per_ohm_m_s": {"a": {"300 K": [53, 53, 54, 59], "600 K": [56, 56, 56, 62], "900 K": [61, 61, 61, 66]}, "c": {"300 K": [87, 87, 85, 66], "600 K": [90, 90, 88, 71], "900 K": [96, 95, 93, 77]}}, "undoped_seebeck_coefficient_microvolt_per_K": {"300 K": -7, "600 K": -13, "900 K": -19}, "undoped_seebeck_coefficient_with_scattering_by_density_of_states_microvolt_per_K": {"300 K": -38, "600 K": -75, "900 K": -86}, "undoped_seebeck_coefficient_by_axis_microvolt_per_K": {"a": {"300 K": 4, "600 K": 4, "900 K": 2}, "c": {"300 K": -19, "600 K": -35, "900 K": -45}}, "undoped_conductivity_over_relaxation_time_1e18_per_ohm_m_s": {"300 K": 64, "600 K": 67, "900 K": 72}, "undoped_conductivity_over_relaxation_time_by_axis_1e18_per_ohm_m_s": {"a": {"300 K": 53, "600 K": 56, "900 K": 61}, "c": {"300 K": 87, "600 K": 90, "900 K": 96}}, "undoped_carriers_of_each_sign_per_cm3": {"300 K": 5.1e+20, "600 K": 5.6e+20, "900 K": 6.4e+20}, "fermi_level_below_the_valence_band_top_eV": {"300 K": [0.12, 0.12, 0.13, 0.21], "600 K": [0.11, 0.11, 0.12, 0.21], "900 K": [0.09, 0.09, 0.11, 0.2]}, "conductivity_mass_in_electron_masses": {"300 K": [0.93, 0.93, 0.94, 0.98], "600 K": [0.96, 0.96, 0.97, 1.0], "900 K": [1.0, 1.0, 1.0, 1.1]}, "seebeck_mass_in_electron_masses": {"300 K": [1.9, 1.9, 1.9, 1.9], "600 K": [1.9, 1.9, 1.9, 1.9], "900 K": [1.9, 1.9, 1.9, 1.9]}, "highest_power_factor_over_relaxation_time_1e10_W_per_m_K2_s": {"300 K": 0.014, "600 K": 0.22, "900 K": 0.24}, "doping_at_that_power_factor_per_cm3": {"300 K": 1e+21, "600 K": 1e+21, "900 K": 1e+21}, "seebeck_coefficient_at_that_power_factor_microvolt_per_K": {"300 K": 2, "600 K": 6, "900 K": 6}, "overlap_of_these_bands_eV": 0.37}, "ground_state": {"method": "r²SCAN", "program": "dft", "energy_above_hull_meV_per_atom": 0, "magnetic_order": "none"}, "notes_on_the_results": {"notes": ["The undoped crystal's own electrons and holes change the coefficient by 10 μV/K or more up to 10²¹ per cm³ at 300 K, up to 10²¹ at 600 K and up to 10²¹ at 900 K, and the second set's often at heavier doping and lower temperature too. Those values, of which some even have their sign reversed, hang on the overlap, and on giving electrons and holes the same relaxation time. r²SCAN can close a real gap. HSE06 gives these bands no gap.", "The bands have an overlap of 0.37 eV, against an overlap of 0.37 eV without spin–orbit coupling. A narrow gap or an overlap can change much with the method, and these results with it.", "Within 0.3 eV of their top, the valence bands have maxima at a point near k = (0.67, −0.33, 0.39) (2 valleys) and at Γ (one valley, 0.01 eV lower). Here k is in the reciprocal axes of the conventional cell. Valleys with a barrier of under 15 meV between them count as one.", "If the real crystal has a gap, even HSE06 may leave it too narrow or closed, since the structure was relaxed without one, which can move the bonds that set it.", "The undoped values hang on the overlap, and the coefficient above all on the assumption that electrons and holes have the same relaxation time.", "The highest power factor is sought among the dopings of 10¹⁷ to 10²¹ per cm³ that give the coefficient the carriers' own sign, and leave the Fermi level within 0.5 eV of the overlap. At 300, 600 and 900 K it is still rising at one of those limits. At 300, 600 and 900 K its coefficient is under 100 μV/K in size, so the carriers' own conduction of heat would leave a poor thermoelectric."]}, "run_times": {"this_property": ["r²SCAN+SOC single point with band energies, 4 runs (8 atoms, 576 k-points): from 21 s (bands at 80 k-points) to 34 s (bands at 250 k-points) on 16 vCPUs (AMD EPYC), summing to 1.8 min.", "BoltzTraP2, band interpolation and Boltzmann transport (8 atoms, 7 bands, 549 irreducible k-points): 44 s on 4 vCPUs (AMD EPYC).", "BoltzTraP2, band interpolation and search for valleys (8 atoms, 7 bands, 549 irreducible k-points): 31 s on 4 vCPUs (AMD EPYC).", "Together these used 33 vCPU-minutes."]}}